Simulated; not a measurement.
{"formula": "Na3YSc2S6", "space_group": "C2/m", "property": "relaxed structure and formation energy", "method": {"name": "r²SCAN", "program": "dft", "known_error": "On compounds other than oxides and halides in our tests, it missed measured formation enthalpies by 0.06 eV per atom and volumes by 1.6% on average. Its competing phases and elements may have used any of our builds. Put on one zero, their energies agreed within 0.13 meV per atom in nine of ten, but about one magnetic run in fifty ended in another state."}, "notes": ["A learned potential took the relaxation's first steps, and DFT finished it. No distortion of lower symmetry was looked for, except any that an order of spins or orbitals brings, so the crystal may be unstable against one.", "The hull is built from a list of measured and predicted phases of these elements, in the same method. Most of those were relaxed by a learned potential and then loosely by DFT, which in a few left the potential's cell as it was.", "In our tests the cohesive energies of 22 transition metals missed by 0.4 eV per atom on average, and a compound carries its elements' errors in proportion.", "A label such as Na1 counts that element's sites, in the structure's order.", "Our list of phases has no other structure of this formula, so none was compared.", "The gap in r²SCAN is typically 20 to 30% too narrow, by our tests."], "values": {"formation_energy_eV_per_atom": -2.053, "energy_above_hull_meV_per_atom": 8, "cohesive_energy_eV_per_atom": 4.81, "band_gap_eV": 2.25, "gap_is_direct": false, "least_direct_gap_eV": 2.7, "density_g_per_cm3": 2.9, "volume_Å3_per_atom": 20.97, "magnetic_order": "none", "dimensions_of_bonding": 3, "is_polar": false, "nearest_neighbours_Å": {"Sc–S": 2.61, "Y–S": 2.72, "Na–S": 2.81}, "neighbours": {"Na1": "6 S (2 at 2.81 and 4 at 2.91 Å) [NaS₆ octahedron, angles 82 to 98°]", "Na2": "6 S (2 at 2.82, 2 at 2.90 and 2 at 2.91 Å) [NaS₆ octahedron, angles 82 to 98°]", "Y": "6 S at 2.72 Å [YS₆ octahedron, angles 86 to 94°]", "Sc": "6 S (4 at 2.61 and 2 at 2.62 Å) [ScS₆ octahedron, angles 86 to 92°]", "S1": "2 Sc at 2.62 Å, 1 Y at 2.72 Å and 3 Na (1 at 2.81 and 2 at 2.90 Å)", "S2": "2 Sc at 2.61 Å, 1 Y at 2.72 Å and 3 Na (1 at 2.82 and 2 at 2.91 Å)"}, "shortest_distances_of_other_pairs_Å": {"Na–Na": 3.8, "Sc–Sc": 3.83, "Y–Sc": 3.83, "Na–Y": 3.96, "Na–Sc": 3.97}, "lowest_mixture_of_other_formulas": [{"formula": "NaScS2", "space_group": "R-3m", "share_of_atoms": 0.667, "formation_energy_eV_per_atom": -2.018, "structure_is_from": "the Materials Project"}, {"formula": "NaYS2", "space_group": "R-3m", "share_of_atoms": 0.333, "formation_energy_eV_per_atom": -2.146, "structure_is_from": "the Materials Project"}], "energy_above_that_mixture_meV_per_atom": 8}, "structure": {"cell": {"a": 6.64, "b": 11.504, "c": 6.951, "beta": 108.61}, "sites": [["Na", "2a", 0, 0, 0], ["Na", "4g", 0, 0.3347, 0], ["Y", "2d", 0, 0.5, 0.5], ["Sc", "4h", 0, 0.167, 0.5], ["S", "4i", 0.2278, 0, 0.7212], ["S", "8j", 0.2467, 0.327, 0.7205]], "relaxed_in": "r²SCAN", "before_relaxation": {"source": "a calculated one from the Alexandria database", "space_group": "C2/m", "cell": {"a": 6.659, "b": 11.539, "c": 7.01, "beta": 108.52}, "sites": [["Na", "2a", 0, 0, 0], ["Na", "4g", 0, 0.335, 0], ["Y", "2d", 0, 0.5, 0.5], ["Sc", "4h", 0, 0.167, 0.5], ["S", "4i", 0.2272, 0, 0.72], ["S", "8j", 0.2464, 0.3269, 0.7193]]}}, "notes_on_the_results": {"notes": ["Through its 6 S, each Na shares edges with 6 Na, 2 Y and 4 Sc, and corners with 2 Y and 4 Sc. Through its 6 S, Y shares edges with 6 Na and 6 Sc, and corners with 6 Na. Through its 6 S, Sc shares edges with 6 Na, 3 Y and 3 Sc, and corners with 6 Na.", "The formation energy is relative to bcc Na, hcp Y (ferromagnetic in r²SCAN, unlike the real metal; the moments lower that metal by about 40 meV per Y atom), hcp Sc (ferromagnetic in r²SCAN, unlike the real metal; the moments lower that metal by about 40 meV per Sc atom) and orthorhombic S₈.", "No moments survive from a start with parallel spins.", "The band gap is indirect, from Γ to the zone-boundary point k = (0, 1, 0). The least direct gap lies at a point near k = (0, 0.81, 0). Here k is in the reciprocal axes of the conventional cell."]}, "run_times": {"relaxation_and_ground_state": ["The learned potential PET-MAD, first guess at the structure, which DFT may not use (12 atoms): 16 s on 4 vCPUs (AMD EPYC).", "r²SCAN single point, 2 runs (12 atoms): 14 s (36 k-points, spin-polarised) and 28 s (180 k-points) on 4 vCPUs (Intel Xeon).", "r²SCAN relaxation (12 atoms, 36 k-points, 4 steps): 15 s on 4 vCPUs (Intel Xeon).", "r²SCAN single point with band energies (12 atoms, 36 k-points, bands at 75 k-points): 6 s on 16 vCPUs (Intel Xeon).", "r²SCAN single point with band energies, 2 runs (12 atoms, 36 k-points): 12 s (bands at 9 k-points) and 13 s (bands at 26 k-points) on 4 vCPUs (Intel Xeon).", "Together these used 8.1 vCPU-minutes."]}}